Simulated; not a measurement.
{"material": "amorphous Y₀.₆Zn₀.₄O₁.₃ on InAs", "family": "amorphous insulators on silicon, germanium and other cubic channels", "design": {"channel": "InAs", "host": "Y", "guest": "Zn", "share": 0.4, "nitrogen": 0}, "what": "one periodic stack of amorphous Y₀.₆Zn₀.₄O₁.₃ and InAs(001), with two interfaces", "formula": "In48Y42Zn28As40O103", "method": "A stack is periodic, with two abrupt interfaces on InAs(001), and has no native oxide, interlayer, hydrogen or fixed charge. Both of the channel's faces end in In. The insulator has just enough extra anions to take the electrons of the faces' cut bonds. The insulator was melted and quenched between the faces by the learned potential PET-MAD, with every mass set to 25 u, under restraints that keep the channel whole, its back bonds free of anions, the anions apart and the film unpolarised. Then r²SCAN relaxed it for up to about eight steps at one k-point, with the channel's inner planes held, and lined up the two sides by the potentials at their atoms. The insulator's edges are medians over 6 cells of the glass alone, which PET-MAD quenched and r²SCAN relaxed. They are from PBE0 with 1/ε∞ of exact exchange, in one snapshot of PET-MAD's zero-point and 300 K vibrations. The channel's edges are HSE06's at r²SCAN's lattice, with the valence edge raised as spin–orbit coupling raises r²SCAN's. The code is our DFT code, but for the channel's lattice and spin–orbit shift and the glass's ε∞, which are VASP's.", "check_against_measurements": {"summary": "This method failed its check, against internal photoemission from one group on 12 channels and photoemission from seven groups on silicon. Between channels, a change in the insulator's conduction edge over the channel's valence edge was 0.68 eV off (root mean square), where 0.5 was allowed and predicting no change gives 0.70. A change of insulator was 0.69 eV off for electrons, against 0.64, and 0.87 for holes, against 0.92. Without silica, both were about twice as far off as predicting no change. Against internal photoemission, the conduction edges of insulators other than silica lay 0.5 eV too low on silicon, on average, and 0.5 eV too high on germanium. Barriers for holes were 0.7 eV too high on average, and Al₂O₃'s and HfO₂'s on silicon 0.9 to 2.3 eV too high. Nine of the alloy channels weren't compared, SiGe among them. The channel's gap, which the barrier for electrons subtracts, is unchecked, as are the density, the permittivity and the bonds.", "properties": {}}, "caveats": ["The potential feels no long-range field, and it sets where the ions near the interface end up, and so the interface's dipole. Melting eight pairs again in r²SCAN moved their mean barriers by up to 0.7 eV, and the standard errors leave that out.", "A stack has a gap if r²SCAN gives it over 0.3 eV at its one k-point. The others are averaged in, and the mean is unsound if they are the majority.", "By our own rule, a cell is partly crystallised if its cations' strongest Bragg peak is over half a perfect crystal's. Glassy ones have 0.15 to 0.4 of it, and some lie between.", "The hybrid's gaps of these glasses can miss those of real films by about 2 eV either way. Silica's is 9.9 eV against a measured 8.9 (Afanas'ev and Stesmans, 2000)."], "this_stack": {"electron_barrier_ev": 2.524, "hole_barrier_ev": 2.006, "r2scan_gap_at_one_k_point_ev": 1.239}, "mean_of_all_stacks": {"electron_barrier_ev": 2.36, "hole_barrier_ev": 2.172, "percent_with_a_gap": 100.0}, "partly_crystallised": false, "strongest_bragg_peak_of_the_cations": 0.199, "mean_atom_of_the_channel_faces": {"bonds_to_insulator_anions": 2.062, "bonds_to_insulator_cations": 0.062, "bonds_along_the_face": 0.0, "share_with_under_four_bonds": 0.0}, "largest_force_left_ev_angstrom": 0.083, "quench_ps": 14.7, "structure_from_learned_potential": {"lattice_angstrom": [[12.219, 0.0, 0.0], [0.0, 12.219, 0.0], [0.0, 0.0, 33.823]], "sites_fractional": [["In", 0.056, 0.0256, 0.4499], ["In", 0.2896, 0.2491, 0.4653], ["In", 0.0159, 0.5118, 0.452], ["In", 0.2184, 0.7402, 0.4462], ["In", 0.5169, 0.0028, 0.4474], ["In", 0.7221, 0.236, 0.4477], ["In", 0.4599, 0.5032, 0.4519], ["In", 0.7298, 0.7412, 0.4637], ["As", 0.134, 0.364, 0.413], ["As", 0.3788, 0.1263, 0.4073], ["As", 0.1239, 0.8803, 0.4002], ["As", 0.3624, 0.6334, 0.4023], ["As", 0.6125, 0.387, 0.4085], ["As", 0.8841, 0.1275, 0.4122], ["As", 0.6311, 0.8615, 0.4074], ["As", 0.8716, 0.633, 0.4131], ["In", 0.0041, 0.2557, 0.3635], ["In", 0.2584, 0.007, 0.3594], ["In", 0.9905, 0.7457, 0.3608], ["In", 0.2419, 0.4911, 0.362], ["In", 0.5, 0.2522, 0.361], ["In", 0.7556, 0.9993, 0.3637], ["In", 0.5007, 0.7507, 0.3602], ["In", 0.7517, 0.505, 0.3635], ["As", 0.125, 0.125, 0.3161], ["As", 0.375, 0.375, 0.3161], ["As", 0.125, 0.625, 0.3161], ["As", 0.375, 0.875, 0.3161], ["As", 0.625, 0.125, 0.3161], ["As", 0.875, 0.375, 0.3161], ["As", 0.625, 0.625, 0.3161], ["As", 0.875, 0.875, 0.3161], ["In", 0.0, 0.0, 0.2709], ["In", 0.25, 0.25, 0.2709], ["In", 0.0, 0.5, 0.2709], ["In", 0.25, 0.75, 0.2709], ["In", 0.5, 0.0, 0.2709], ["In", 0.75, 0.25, 0.2709], ["In", 0.5, 0.5, 0.2709], ["In", 0.75, 0.75, 0.2709], ["As", 0.125, 0.375, 0.2258], ["As", 0.375, 0.125, 0.2258], ["As", 0.125, 0.875, 0.2258], ["As", 0.375, 0.625, 0.2258], ["As", 0.625, 0.375, 0.2258], ["As", 0.875, 0.125, 0.2258], ["As", 0.625, 0.875, 0.2258], ["As", 0.875, 0.625, 0.2258], ["In", 0.0, 0.25, 0.1806], ["In", 0.25, 0.0, 0.1806], ["In", 0.0, 0.75, 0.1806], ["In", 0.25, 0.5, 0.1806], ["In", 0.5, 0.25, 0.1806], ["In", 0.75, 0.0, 0.1806], ["In", 0.5, 0.75, 0.1806], ["In", 0.75, 0.5, 0.1806], ["As", 0.125, 0.125, 0.1355], ["As", 0.375, 0.375, 0.1355], ["As", 0.125, 0.625, 0.1355], ["As", 0.375, 0.875, 0.1355], ["As", 0.625, 0.125, 0.1355], ["As", 0.875, 0.375, 0.1355], ["As", 0.625, 0.625, 0.1355], ["As", 0.875, 0.875, 0.1355], ["In", 0.9956, 0.008, 0.0902], ["In", 0.2486, 0.2507, 0.0879], ["In", 0.0001, 0.5046, 0.0899], ["In", 0.2467, 0.7545, 0.091], ["In", 0.496, 0.0069, 0.0882], ["In", 0.7476, 0.2492, 0.0882], ["In", 0.5005, 0.4996, 0.0903], ["In", 0.7509, 0.7515, 0.09], ["As", 0.1274, 0.3874, 0.0417], ["As", 0.3686, 0.1289, 0.0376], ["As", 0.1224, 0.8825, 0.0473], ["As", 0.3842, 0.639, 0.0465], ["As", 0.6134, 0.369, 0.043], ["As", 0.8867, 0.1416, 0.0394], ["As", 0.6332, 0.8854, 0.045], ["As", 0.883, 0.6346, 0.0436], ["In", 0.9803, 0.3025, 0.9932], ["In", 0.2393, 0.9936, 0.9956], ["In", 0.9948, 0.7779, 0.9982], ["In", 0.2686, 0.5109, 0.0021], ["In", 0.4689, 0.2777, 0.9918], ["In", 0.779, 0.9921, 0.0004], ["In", 0.5227, 0.746, 0.0008], ["In", 0.7466, 0.5027, 0.0066], ["Y", 0.6803, 0.9558, 0.832], ["Y", 0.0998, 0.6402, 0.9028], ["O", 0.9004, 0.6975, 0.8078], ["Y", 0.4646, 0.3605, 0.7954], ["Y", 0.0906, 0.9615, 0.7204], ["Y", 0.346, 0.6773, 0.6092], ["Zn", 0.6842, 0.4839, 0.7679], ["Y", 0.4233, 0.2016, 0.8759], ["O", 0.5715, 0.9142, 0.8828], ["Y", 0.7525, 0.4616, 0.522], ["Zn", 0.834, 0.3576, 0.7117], ["Y", 0.2353, 0.3532, 0.5996], ["Zn", 0.2799, 0.6186, 0.8296], ["O", 0.0184, 0.8621, 0.6701], ["O", 0.3689, 0.0559, 0.9058], ["O", 0.9907, 0.3219, 0.7026], ["Zn", 0.9011, 0.0004, 0.7829], ["O", 0.6012, 0.2277, 0.593], ["Y", 0.8168, 0.6038, 0.6997], ["O", 0.2855, 0.1782, 0.5852], ["O", 0.6294, 0.3208, 0.7725], ["O", 0.2146, 0.5321, 0.8702], ["Y", 0.4469, 0.9667, 0.6965], ["Zn", 0.8696, 0.6638, 0.8657], ["Y", 0.1841, 0.3658, 0.8271], ["O", 0.7988, 0.9791, 0.6699], ["Zn", 0.7631, 0.7477, 0.7857], ["O", 0.8042, 0.9281, 0.8809], ["Zn", 0.0957, 0.7321, 0.6837], ["Y", 0.4428, 0.1697, 0.6198], ["O", 0.6886, 0.0107, 0.9486], ["O", 0.9479, 0.1623, 0.534], ["Y", 0.8849, 0.1247, 0.6871], ["Zn", 0.9269, 0.1426, 0.5936], ["O", 0.5611, 0.0959, 0.6644], ["Zn", 0.3313, 0.7403, 0.7004], ["Y", 0.5923, 0.7554, 0.6465], ["Y", 0.725, 0.8302, 0.9233], ["Zn", 0.0803, 0.0767, 0.5319], ["O", 0.6192, 0.7869, 0.8133], ["O", 0.998, 0.7768, 0.8772], ["O", 0.3384, 0.409, 0.4784], ["Zn", 0.0263, 0.8144, 0.8238], ["O", 0.3306, 0.5049, 0.5791], ["O", 0.1556, 0.7125, 0.8095], ["O", 0.2116, 0.6844, 0.5635], ["Y", 0.1067, 0.8181, 0.5407], ["O", 0.0456, 0.4696, 0.8096], ["Zn", 0.9431, 0.161, 0.8451], ["Zn", 0.9228, 0.4593, 0.6209], ["Y", 0.995, 0.3369, 0.5432], ["Zn", 0.2735, 0.7692, 0.9468], ["O", 0.4158, 0.6045, 0.7192], ["O", 0.3923, 0.7171, 0.8128], ["Zn", 0.2873, 0.9443, 0.8774], ["Y", 0.5852, 0.898, 0.5494], ["O", 0.0585, 0.9336, 0.7896], ["O", 0.131, 0.6207, 0.4792], ["O", 0.6944, 0.6539, 0.7436], ["Y", 0.0469, 0.6109, 0.7732], ["Zn", 0.3925, 0.7719, 0.5122], ["Y", 0.5251, 0.7079, 0.7645], ["O", 0.1031, 0.7795, 0.9493], ["O", 0.9978, 0.7496, 0.5879], ["Y", 0.2547, 0.5308, 0.5207], ["Y", 0.837, 0.9979, 0.5245], ["O", 0.2334, 0.0366, 0.7465], ["O", 0.6493, 0.6297, 0.9843], ["O", 0.8155, 0.1983, 0.6291], ["O", 0.7586, 0.2307, 0.89], ["O", 0.5185, 0.2152, 0.9368], ["O", 0.4159, 0.3403, 0.7293], ["Zn", 0.0101, 0.2429, 0.7583], ["Y", 0.4862, 0.7588, 0.8694], ["Y", 0.0165, 0.9322, 0.9124], ["Zn", 0.4428, 0.0802, 0.7958], ["O", 0.0717, 0.4793, 0.6157], ["Zn", 0.0754, 0.2521, 0.662], ["O", 0.3528, 0.2174, 0.8142], ["Y", 0.1831, 0.0877, 0.8089], ["O", 0.3182, 0.7938, 0.8917], ["Zn", 0.8992, 0.4228, 0.8047], ["Y", 0.5887, 0.228, 0.716], ["O", 0.4214, 0.6123, 0.5007], ["Y", 0.6915, 0.0574, 0.619], ["O", 0.1754, 0.1153, 0.4859], ["O", 0.9693, 0.0875, 0.7425], ["Zn", 0.6137, 0.5935, 0.9323], ["O", 0.5477, 0.794, 0.9427], ["O", 0.8199, 0.4553, 0.6615], ["O", 0.1758, 0.5296, 0.7386], ["O", 0.5926, 0.8531, 0.6998], ["O", 0.8462, 0.4033, 0.5759], ["Y", 0.109, 0.481, 0.6851], ["O", 0.0952, 0.2151, 0.8461], ["O", 0.1288, 0.042, 0.9538], ["Y", 0.1273, 0.1766, 0.9094], ["O", 0.9, 0.2648, 0.7995], ["O", 0.8331, 0.4726, 0.7514], ["Y", 0.7055, 0.3501, 0.6198], ["O", 0.4011, 0.8077, 0.6535], ["O", 0.56, 0.5311, 0.7972], ["O", 0.7828, 0.4246, 0.8431], ["O", 0.1709, 0.9781, 0.5647], ["O", 0.7714, 0.7183, 0.6548], ["O", 0.1606, 0.3875, 0.5398], ["O", 0.4929, 0.5895, 0.6349], ["Y", 0.3328, 0.0402, 0.5312], ["O", 0.657, 0.8799, 0.6079], ["O", 0.6697, 0.6086, 0.496], ["O", 0.1901, 0.7959, 0.7248], ["O", 0.3241, 0.4701, 0.8041], ["O", 0.7639, 0.2192, 0.7155], ["Y", 0.1838, 0.0718, 0.6213], ["O", 0.3222, 0.0864, 0.6638], ["O", 0.6883, 0.0523, 0.5517], ["O", 0.0702, 0.0943, 0.6711], ["O", 0.8771, 0.8734, 0.9662], ["O", 0.2509, 0.829, 0.4982], ["O", 0.0059, 0.9423, 0.5024], ["O", 0.7821, 0.902, 0.7668], ["O", 0.6838, 0.4491, 0.9197], ["Zn", 0.7932, 0.0796, 0.9059], ["O", 0.3324, 0.9797, 0.8197], ["O", 0.3756, 0.4077, 0.9705], ["Zn", 0.0982, 0.6364, 0.6037], ["O", 0.0219, 0.306, 0.9341], ["Zn", 0.4781, 0.4635, 0.5927], ["O", 0.1654, 0.2516, 0.7686], ["O", 0.6388, 0.1014, 0.4717], ["O", 0.9237, 0.4427, 0.4976], ["Y", 0.2738, 0.8401, 0.7831], ["O", 0.8508, 0.4018, 0.9752], ["O", 0.7139, 0.673, 0.887], ["O", 0.1418, 0.0031, 0.8703], ["O", 0.2116, 0.3317, 0.6694], ["O", 0.6058, 0.3681, 0.6745], ["O", 0.8162, 0.0797, 0.8219], ["Zn", 0.6302, 0.3019, 0.913], ["O", 0.4094, 0.1785, 0.5039], ["Zn", 0.3216, 0.5238, 0.7521], ["Y", 0.7214, 0.2394, 0.8223], ["O", 0.9462, 0.5551, 0.8988], ["O", 0.9926, 0.6202, 0.7063], ["O", 0.8864, 0.9883, 0.5874], ["O", 0.4812, 0.7438, 0.5628], ["O", 0.4579, 0.1091, 0.7396], ["Y", 0.8645, 0.3976, 0.9093], ["O", 0.7349, 0.8535, 0.5099], ["O", 0.41, 0.3496, 0.6265], ["Y", 0.8843, 0.8431, 0.6286], ["O", 0.199, 0.6386, 0.6527], ["Y", 0.2891, 0.2012, 0.7228], ["O", 0.0651, 0.2273, 0.6036], ["Y", 0.4985, 0.9763, 0.9383], ["Y", 0.344, 0.4745, 0.9099], ["Zn", 0.7301, 0.9074, 0.7139], ["O", 0.5402, 0.3447, 0.8578], ["Y", 0.5804, 0.1821, 0.5294], ["O", 0.6139, 0.4796, 0.5665], ["Y", 0.4557, 0.4544, 0.6785], ["O", 0.3582, 0.8834, 0.9743], ["O", 0.4084, 0.8379, 0.7423], ["Zn", 0.5531, 0.6143, 0.5368], ["O", 0.2812, 0.3084, 0.8891], ["O", 0.9537, 0.0999, 0.8996], ["Y", 0.6328, 0.5097, 0.8572], ["O", 0.6963, 0.3057, 0.5036], ["O", 0.247, 0.5981, 0.9484], ["O", 0.5783, 0.1097, 0.8255], ["O", 0.4597, 0.9231, 0.4994], ["O", 0.4897, 0.5826, 0.894], ["O", 0.4712, 0.0393, 0.5716]]}, "structure_after_r2scan": {"lattice_angstrom": [[12.219, 0.0, 0.0], [0.0, 12.219, 0.0], [0.0, 0.0, 33.823]], "sites_fractional": [["In", 0.0577, 0.0212, 0.4507], ["In", 0.291, 0.2402, 0.4687], ["In", 0.0156, 0.5058, 0.4532], ["In", 0.2203, 0.7336, 0.4473], ["In", 0.5147, 0.9974, 0.4477], ["In", 0.7229, 0.2295, 0.4481], ["In", 0.462, 0.4971, 0.4519], ["In", 0.7306, 0.733, 0.4636], ["As", 0.1349, 0.36, 0.4137], ["As", 0.3768, 0.1235, 0.4081], ["As", 0.1255, 0.8754, 0.4011], ["As", 0.3642, 0.629, 0.4026], ["As", 0.6137, 0.3822, 0.4089], ["As", 0.886, 0.1238, 0.4123], ["As", 0.6317, 0.8573, 0.4076], ["As", 0.8731, 0.6286, 0.4133], ["In", 0.0037, 0.2552, 0.364], ["In", 0.2567, 0.0047, 0.3601], ["In", 0.9906, 0.745, 0.3615], ["In", 0.2402, 0.4893, 0.3627], ["In", 0.4979, 0.2497, 0.3617], ["In", 0.7543, 0.9973, 0.3644], ["In", 0.4998, 0.7499, 0.3605], ["In", 0.7508, 0.5027, 0.364], ["As", 0.125, 0.125, 0.3161], ["As", 0.375, 0.375, 0.3161], ["As", 0.125, 0.625, 0.3161], ["As", 0.375, 0.875, 0.3161], ["As", 0.625, 0.125, 0.3161], ["As", 0.875, 0.375, 0.3161], ["As", 0.625, 0.625, 0.3161], ["As", 0.875, 0.875, 0.3161], ["In", 0.0, 0.0, 0.2709], ["In", 0.25, 0.25, 0.2709], ["In", 0.0, 0.5, 0.2709], ["In", 0.25, 0.75, 0.2709], ["In", 0.5, 0.0, 0.2709], ["In", 0.75, 0.25, 0.2709], ["In", 0.5, 0.5, 0.2709], ["In", 0.75, 0.75, 0.2709], ["As", 0.125, 0.375, 0.2258], ["As", 0.375, 0.125, 0.2258], ["As", 0.125, 0.875, 0.2258], ["As", 0.375, 0.625, 0.2258], ["As", 0.625, 0.375, 0.2258], ["As", 0.875, 0.125, 0.2258], ["As", 0.625, 0.875, 0.2258], ["As", 0.875, 0.625, 0.2258], ["In", 0.0, 0.25, 0.1806], ["In", 0.25, 0.0, 0.1806], ["In", 0.0, 0.75, 0.1806], ["In", 0.25, 0.5, 0.1806], ["In", 0.5, 0.25, 0.1806], ["In", 0.75, 0.0, 0.1806], ["In", 0.5, 0.75, 0.1806], ["In", 0.75, 0.5, 0.1806], ["As", 0.125, 0.125, 0.1355], ["As", 0.375, 0.375, 0.1355], ["As", 0.125, 0.625, 0.1355], ["As", 0.375, 0.875, 0.1355], ["As", 0.625, 0.125, 0.1355], ["As", 0.875, 0.375, 0.1355], ["As", 0.625, 0.625, 0.1355], ["As", 0.875, 0.875, 0.1355], ["In", 0.9968, 0.0059, 0.0899], ["In", 0.2504, 0.2479, 0.0878], ["In", 0.0021, 0.5015, 0.0897], ["In", 0.2491, 0.7514, 0.0909], ["In", 0.4971, 0.0044, 0.0879], ["In", 0.7494, 0.2461, 0.0879], ["In", 0.5032, 0.4961, 0.0901], ["In", 0.7531, 0.7481, 0.0898], ["As", 0.1269, 0.3802, 0.042], ["As", 0.3669, 0.122, 0.0378], ["As", 0.1224, 0.877, 0.0479], ["As", 0.3839, 0.6322, 0.0468], ["As", 0.613, 0.3622, 0.0431], ["As", 0.8842, 0.1334, 0.0391], ["As", 0.6314, 0.8781, 0.0454], ["As", 0.8822, 0.6279, 0.0434], ["In", 0.9807, 0.291, 0.9934], ["In", 0.2395, 0.983, 0.9951], ["In", 0.9948, 0.7713, 0.9989], ["In", 0.2697, 0.5014, 0.0027], ["In", 0.469, 0.2688, 0.9917], ["In", 0.7767, 0.9808, 0.9998], ["In", 0.5228, 0.7358, 0.0011], ["In", 0.7472, 0.4934, 0.0061], ["Y", 0.6786, 0.9371, 0.8321], ["Y", 0.0948, 0.623, 0.9046], ["O", 0.898, 0.6778, 0.8078], ["Y", 0.4645, 0.3448, 0.7952], ["Y", 0.0885, 0.9436, 0.7198], ["Y", 0.3445, 0.6625, 0.6093], ["Zn", 0.6855, 0.4657, 0.7683], ["Y", 0.4209, 0.1883, 0.8764], ["O", 0.5709, 0.8961, 0.8831], ["Y", 0.7537, 0.4536, 0.5224], ["Zn", 0.8359, 0.3423, 0.7128], ["Y", 0.2379, 0.3349, 0.5983], ["Zn", 0.2732, 0.6009, 0.8283], ["O", 0.0155, 0.8459, 0.6693], ["O", 0.3654, 0.0423, 0.9064], ["O", 0.9913, 0.3046, 0.7031], ["Zn", 0.8974, 0.9835, 0.7828], ["O", 0.6029, 0.2117, 0.5933], ["Y", 0.8144, 0.5895, 0.6998], ["O", 0.2883, 0.1601, 0.5851], ["O", 0.6299, 0.3038, 0.7727], ["O", 0.2108, 0.52, 0.8713], ["Y", 0.4489, 0.9493, 0.6963], ["Zn", 0.8676, 0.6484, 0.8659], ["Y", 0.1852, 0.3432, 0.8267], ["O", 0.801, 0.9653, 0.6691], ["Zn", 0.7601, 0.7288, 0.7857], ["O", 0.8033, 0.9099, 0.8818], ["Zn", 0.0955, 0.7168, 0.6825], ["Y", 0.4448, 0.1527, 0.62], ["O", 0.6842, 0.9962, 0.9486], ["O", 0.9511, 0.1546, 0.5344], ["Y", 0.8873, 0.1112, 0.6864], ["Zn", 0.9297, 0.1311, 0.5932], ["O", 0.5624, 0.0801, 0.6645], ["Zn", 0.3354, 0.7233, 0.7004], ["Y", 0.5931, 0.7403, 0.644], ["Y", 0.7218, 0.8131, 0.9238], ["Zn", 0.083, 0.0663, 0.5329], ["O", 0.6173, 0.7677, 0.8138], ["O", 0.9992, 0.7582, 0.8765], ["O", 0.343, 0.4003, 0.4781], ["Zn", 0.0253, 0.7918, 0.8222], ["O", 0.3292, 0.4912, 0.5788], ["O", 0.1524, 0.6927, 0.805], ["O", 0.2123, 0.6726, 0.5628], ["Y", 0.1064, 0.8064, 0.54], ["O", 0.0461, 0.4465, 0.8099], ["Zn", 0.9398, 0.1435, 0.8455], ["Zn", 0.9166, 0.456, 0.6209], ["Y", 0.9975, 0.3302, 0.5456], ["Zn", 0.272, 0.7564, 0.9476], ["O", 0.4122, 0.5841, 0.7197], ["O", 0.3886, 0.7004, 0.8133], ["Zn", 0.2854, 0.9294, 0.8772], ["Y", 0.5897, 0.886, 0.5486], ["O", 0.0567, 0.9155, 0.7893], ["O", 0.1313, 0.6146, 0.4799], ["O", 0.6907, 0.6348, 0.7437], ["Y", 0.0401, 0.586, 0.7723], ["Zn", 0.3961, 0.762, 0.5122], ["Y", 0.522, 0.6844, 0.766], ["O", 0.1001, 0.7654, 0.9499], ["O", 0.996, 0.7362, 0.5859], ["Y", 0.2556, 0.5195, 0.5206], ["Y", 0.8405, 0.9892, 0.5247], ["O", 0.233, 0.0144, 0.7469], ["O", 0.6502, 0.6207, 0.9844], ["O", 0.8168, 0.1839, 0.6286], ["O", 0.757, 0.214, 0.8908], ["O", 0.5145, 0.2036, 0.9373], ["O", 0.4151, 0.3211, 0.7293], ["Zn", 0.009, 0.2252, 0.7584], ["Y", 0.4833, 0.7413, 0.8692], ["Y", 0.0127, 0.9149, 0.9114], ["Zn", 0.4408, 0.064, 0.7969], ["O", 0.066, 0.4628, 0.6112], ["Zn", 0.079, 0.2383, 0.6624], ["O", 0.353, 0.2029, 0.8147], ["Y", 0.1764, 0.0655, 0.8088], ["O", 0.3199, 0.7812, 0.8932], ["Zn", 0.8984, 0.402, 0.8061], ["Y", 0.5881, 0.2118, 0.7161], ["O", 0.4219, 0.6035, 0.5007], ["Y", 0.6932, 0.0431, 0.6189], ["O", 0.1774, 0.1064, 0.487], ["O", 0.967, 0.0692, 0.7424], ["Zn", 0.6116, 0.579, 0.933], ["O", 0.5443, 0.7786, 0.9428], ["O", 0.8182, 0.4401, 0.6626], ["O", 0.1696, 0.5065, 0.7374], ["O", 0.5955, 0.841, 0.6961], ["O", 0.8426, 0.3932, 0.5765], ["Y", 0.1069, 0.4682, 0.6823], ["O", 0.0932, 0.1954, 0.8464], ["O", 0.1247, 0.0261, 0.9543], ["Y", 0.1237, 0.1591, 0.9097], ["O", 0.8974, 0.245, 0.7996], ["O", 0.8365, 0.4579, 0.7524], ["Y", 0.7064, 0.3338, 0.6206], ["O", 0.4013, 0.7909, 0.6529], ["O", 0.5603, 0.5128, 0.7982], ["O", 0.7807, 0.406, 0.844], ["O", 0.1726, 0.964, 0.5652], ["O", 0.7709, 0.7003, 0.6536], ["O", 0.1657, 0.3703, 0.5376], ["O", 0.4902, 0.573, 0.6352], ["Y", 0.3345, 0.026, 0.5324], ["O", 0.6663, 0.864, 0.6063], ["O", 0.6707, 0.6005, 0.4959], ["O", 0.1936, 0.7826, 0.7219], ["O", 0.3219, 0.4528, 0.8043], ["O", 0.7632, 0.2044, 0.7138], ["Y", 0.1853, 0.0565, 0.6219], ["O", 0.3235, 0.0709, 0.6643], ["O", 0.6901, 0.0408, 0.5511], ["O", 0.0747, 0.0804, 0.6722], ["O", 0.8741, 0.8612, 0.9672], ["O", 0.254, 0.8214, 0.4991], ["O", 0.0089, 0.935, 0.5021], ["O", 0.7794, 0.8834, 0.7666], ["O", 0.6822, 0.4337, 0.9215], ["Zn", 0.7906, 0.0625, 0.9059], ["O", 0.3281, 0.9619, 0.8197], ["O", 0.3742, 0.3975, 0.9711], ["Zn", 0.0966, 0.6218, 0.6013], ["O", 0.0194, 0.2902, 0.9343], ["Zn", 0.4781, 0.4502, 0.5923], ["O", 0.1645, 0.2287, 0.7693], ["O", 0.6376, 0.0959, 0.4708], ["O", 0.9272, 0.4379, 0.4998], ["Y", 0.2733, 0.8238, 0.7812], ["O", 0.8533, 0.3923, 0.9763], ["O", 0.7121, 0.6566, 0.8878], ["O", 0.1383, 0.9852, 0.8707], ["O", 0.2131, 0.3229, 0.6672], ["O", 0.6022, 0.3518, 0.6745], ["O", 0.813, 0.0612, 0.8226], ["Zn", 0.6281, 0.2862, 0.9128], ["O", 0.4115, 0.1653, 0.5053], ["Zn", 0.315, 0.5018, 0.7514], ["Y", 0.7177, 0.2214, 0.8232], ["O", 0.9415, 0.5388, 0.8998], ["O", 0.9906, 0.6048, 0.7056], ["O", 0.8892, 0.9761, 0.587], ["O", 0.4842, 0.7325, 0.5635], ["O", 0.4571, 0.0912, 0.74], ["Y", 0.8614, 0.3812, 0.9099], ["O", 0.7396, 0.8453, 0.5092], ["O", 0.4111, 0.333, 0.625], ["Y", 0.8812, 0.8285, 0.6274], ["O", 0.1953, 0.6202, 0.6509], ["Y", 0.2901, 0.1789, 0.7236], ["O", 0.0698, 0.2118, 0.6038], ["Y", 0.4958, 0.9602, 0.9373], ["Y", 0.3409, 0.4618, 0.9099], ["Zn", 0.7319, 0.8917, 0.7131], ["O", 0.5415, 0.327, 0.8579], ["Y", 0.583, 0.1723, 0.5296], ["O", 0.6127, 0.4693, 0.5656], ["Y", 0.4505, 0.4355, 0.6779], ["O", 0.3579, 0.8707, 0.9755], ["O", 0.4128, 0.819, 0.7422], ["Zn", 0.5535, 0.6033, 0.5369], ["O", 0.2795, 0.2946, 0.8893], ["O", 0.9508, 0.0831, 0.9003], ["Y", 0.632, 0.4932, 0.858], ["O", 0.6993, 0.2964, 0.5042], ["O", 0.2455, 0.586, 0.9492], ["O", 0.5769, 0.0915, 0.8265], ["O", 0.4629, 0.912, 0.4992], ["O", 0.4887, 0.5665, 0.8945], ["O", 0.474, 0.0221, 0.5725]]}, "definitions": "The barrier for holes is the channel's valence edge less the insulator's, and that for electrons is the insulator's conduction edge less the channel's. By our own rule, the glass's valence edge passes over one filled level for every 20 anions, which in oxides usually puts it 0.2 to 0.7 eV under the highest, and with nitrogen can put it further. Its conduction edge passes over up to as many empty levels that are spread over fewer than ten atoms.", "run_times": ["r²SCAN and HSE06 on the channel's crystal in our DFT code (8 atoms): 52 s on 16 vCPUs (AMD EPYC).", "melt, quench and vibrations of the glass with PET-MAD, 6 runs (108 atoms): 1,004 to 2,085 s each on 4 vCPUs (AMD EPYC, Intel Xeon).", "r²SCAN relaxation of the glass in our DFT code, 6 runs (108 atoms): 96 to 757 s each on 16 vCPUs (AMD EPYC, Intel Xeon).", "levels of the glass in our DFT code, once with HSE06 and twice with dielectric-dependent PBE0, 6 runs (108 atoms): 250 to 491 s each on 16 vCPUs (AMD EPYC, Intel Xeon).", "melt and quench of the insulator on the channel with PET-MAD, 10 runs (261 atoms): 808 to 1,830 s each on 16 vCPUs (AMD EPYC, Intel Xeon).", "r²SCAN relaxation of the stack in our DFT code, 10 runs (261 atoms): 241 to 1,150 s each on 16 vCPUs (AMD EPYC, Intel Xeon)."]}